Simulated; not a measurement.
{"formula": "GdH2Br", "space_group": "R-3m", "property": "effective masses", "method": {"name": "r²SCAN+rVV10 without spin–orbit coupling or phonons, as the bare bands' conductivity masses, averaged over each edge's carriers at 300 K", "program": "The DFT code and BoltzTraP2 26.3.1"}, "notes": ["A carrier's mass is the harmonic mean over directions.", "The distance to the next band is the least at one k-point, among the states within 0.1 eV of the edge.", "The masses are averaged over magnetic domains.", "Spin–orbit coupling on its heavy atoms can change the masses markedly.", "The moments are held in their order, which a real crystal may have lost at 300 K. Another order, even of nearly the same energy, can halve or double a heavy mass.", "Values are capped at 50 mₑ. A heavier mass is only rough, and the interpolation's noise can make it far too light.", "The remaining notes are on the crystal's structure and ground state.", "The gap in r²SCAN+rVV10 is typically 20 to 30% too narrow, by our tests.", "r²SCAN+rVV10 can choose the wrong magnetic order, or give one to a crystal that really has none."], "caution": "Some of these results are doubtful; see the notes after them.", "structure": {"cell": {"a": 3.791, "c": 30.956}, "sites": [["Gd", "6c", 0, 0, 0.1143], ["H", "6c", 0, 0, 0.187], ["H", "6c", 0, 0, 0.4543], ["Br", "6c", 0, 0, 0.282]], "relaxed_in": "r²SCAN+rVV10", "starting_structure": "a calculated one, made by putting other elements into a structure from the Materials Project or the Crystallography Open Database and relaxing it with the learned potential PET-OMat"}, "values": {"electron_mass_mₑ": 3.8, "electron_masses_by_direction_mₑ": {"in the ab plane": 2.7, "along c": 18}, "electron_density_of_states_mass_mₑ": 4.8, "effective_density_of_conduction_states_at_300_K_per_cm3": 2.7e+20, "distance_to_the_next_conduction_band_of_its_spin_eV": 0.19, "hole_mass_mₑ": 0.41, "hole_masses_by_direction_mₑ": {"in the ab plane": 0.27, "along c": "over 50"}, "hole_density_of_states_mass_mₑ": 0.95, "effective_density_of_valence_states_at_300_K_per_cm3": 2.3e+19, "distance_to_the_next_valence_band_of_its_spin_eV": 1.37}, "ground_state": {"method": "r²SCAN+rVV10", "program": "dft", "energy_above_hull_meV_per_atom": 0, "magnetic_order": "antiferromagnetic"}, "notes_on_the_results": {"notes": ["Holes: 0.27 mₑ in the ab plane and 230 along c, with a harmonic mean of 0.41. Their density-of-states mass, with all bands and valleys, is 0.95 mₑ. At the edge's own wavevector, the next band of its spin lies 1.65 eV lower. Among the states within 0.1 eV of the edge, that vertical distance falls to about 1.37 eV.", "The magnetic cell is twice as large as the crystal's primitive cell. That folds the bands, so the next band can be the same one, brought from another wavevector."], "on_the_method": {"known_error": "We have no test on magnets or on bands as narrow as its electrons', whose masses depend strongly on the functional, and whose real carriers often hop as small polarons."}}, "run_times": {"this_property": ["r²SCAN+rVV10 single point with band energies, 6 runs (16 atoms, 196 k-points, spin-polarised): from 18 s (bands at 207 k-points) to 49 s (bands at 320 k-points) on 16 vCPUs, summing to 2.8 min.", "BoltzTraP2, band interpolation and Boltzmann transport (16 atoms, 16 bands, 779 irreducible k-points): 34 s on 4 vCPUs (AMD EPYC).", "Together these used 47 vCPU-minutes."]}}